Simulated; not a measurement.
{"formula": "Li8IrO6", "space_group": "R-3", "property": "electric field gradients and quadrupole couplings", "method": {"name": "r²SCAN", "program": "dft", "known_error": "These runs use the DFT code's usual PAW data, as the ground state did."}, "notes": ["The gradients are for atoms at rest. Vzz is the tensor's principal value of largest size. A coupling is the size of eQVzz/h, for the isotope's tabulated quadrupole moment Q (Stone, IAEA, INDC(NDS)-0833, 2021). A site's number counts its element's sites in the structure's order.", "Spin–orbit coupling is left out, which can move the gradients at and beside Ir. In our tests it moved some heavy elements' by next to nothing, and Bi's in Bi₂Se₃ by over half.", "The gradients are those of the magnetic state, whose order, uneven filling of the orbitals or slight distortion can give a site a gradient or an asymmetry that the structure's symmetry forbids. Where it makes a site's atoms differ, the largest is given. An NQR line leaves out the hyperfine field of that order, which would split it.", "The gradient at Ir depends on how its open d shell is filled, which spin–orbit coupling, left out here, can change. In our tests on four salts of Fe with nearly degenerate d orbitals, the splittings were mostly 1.6 to 3 times too large.", "The remaining notes are on the crystal's structure and ground state.", "The magnetic orders were compared without spin–orbit coupling, which is strong on Ir, and can change which is lowest.", "r²SCAN can choose the wrong magnetic order, or give one to a crystal that really has none."], "caution": "Some of these results are doubtful; see the notes after them.", "values": {"sites": {"Li1": {"Vzz_1e21_V_per_m2": 0.083, "asymmetry": 0.0, "isotope": "7Li", "quadrupole_coupling_size_MHz": 0.081, "highest_NQR_line_MHz": 0.04}, "Li2": {"Vzz_1e21_V_per_m2": 0.089, "asymmetry": 0.8, "isotope": "7Li", "quadrupole_coupling_size_MHz": 0.086, "highest_NQR_line_MHz": 0.048}, "Ir": {"Vzz_1e21_V_per_m2": 38.2, "asymmetry": 0.06, "Vzz_axis": "along c", "isotope": "191Ir", "quadrupole_coupling_size_MHz": 753, "highest_NQR_line_MHz": 377}, "O": {"Vzz_1e21_V_per_m2": 8.87, "asymmetry": 0.27, "isotope": "17O", "quadrupole_coupling_size_MHz": 5.49, "highest_NQR_line_MHz": 1.62}}}, "structure": {"cell": {"a": 5.387, "c": 14.914}, "sites": [["Li", "6c", 0, 0, 0.3415], ["Li", "18f", 0.0159, 0.3676, 0.8827], ["Ir", "3a", 0, 0, 0], ["O", "18f", 0.0106, 0.3158, 0.0801]], "relaxed_in": "r²SCAN", "starting_structure": "a calculated one from the Materials Project"}, "ground_state": {"method": "r²SCAN", "program": "dft", "energy_above_hull_meV_per_atom": 13, "magnetic_order": "antiferromagnetic"}, "notes_on_the_results": {"notes": ["By Löwdin's projections in the DFT code, Ir's d orbitals hold 7.10 electrons, and dxy + dx²−y² − (dxz + dyz)/2 − dz² is +0.50, with z along the axis of Vzz. These counts move charge from anions to cations, so they compare only between sites with like neighbours, and to about 0.03 electron. A positive imbalance makes Vzz more positive, but uneven p orbitals, which aren't counted, often outweigh it.", "The gradient at Ir is less sure than the known error says.", "Where the asymmetry is near 1, Vzz's sign and axis say little.", "The remaining notes are on the crystal's structure and ground state.", "Without a U, the gap in r²SCAN of a compound with moments on an open d shell can be several times too narrow.", "We don't give the band gap with spin–orbit coupling, which is in doubt."]}, "run_times": {"this_property": ["r²SCAN single point with electric field gradients (30 atoms, 400 k-points, spin-polarised): 1.7 min on 16 vCPUs (Intel Xeon).", "r²SCAN single point (30 atoms, 400 k-points, spin-polarised): 1.8 min on 16 vCPUs (AMD EPYC).", "Together these used 56 vCPU-minutes."]}}